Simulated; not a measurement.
{"formula": "Cs2Rb3NpO6", "space_group": "C2/m", "property": "relaxed structure and formation energy", "method": {"name": "r²SCAN", "program": "dft", "known_error": "On compounds of Pa to Cm in our tests, with or without rVV10, it missed over 50 measured formation enthalpies by 0.07 to 0.08 eV per atom and 147 volumes by 2.2% on average."}, "notes": ["A learned potential took the relaxation's first steps, and DFT finished it. No distortion of lower symmetry was looked for, except any that an order of spins or orbitals brings, so the crystal may be unstable against one.", "The values with spin–orbit coupling rest on a further run, with no atom moved. All the others leave it out. With Pa to Cm we haven't tested the coupling's effect on the formation energy against measurement, and it can differ much between functionals and between programs.", "The hull is built from a list of measured and predicted phases of these elements, in the same method. Most of those were relaxed by a learned potential and then loosely by DFT, which in a few left the potential's cell as it was.", "In our tests the cohesive energies of Th to Cm missed by up to 1 eV per atom.", "A label such as Rb1 counts that element's sites, in the structure's order.", "The formation energy is relative to bcc Cs, bcc Rb, α-Np and O₂ molecules.", "Our list of phases has no other structure of this formula, so none was compared.", "Neptunium has no stable isotope, so this crystal is radioactive.", "Where empty 5f levels set the gap, that in r²SCAN can be far narrower than a hybrid functional's, and we haven't tested it against measurement.", "With spin–orbit coupling a gap in r²SCAN is usually too narrow, so it needn't be nearer the real one than the gap without."], "values": {"formation_energy_eV_per_atom": -2.149, "energy_above_hull_meV_per_atom": 13, "cohesive_energy_eV_per_atom": 4.23, "band_gap_eV": 1.55, "gap_is_direct": true, "least_direct_gap_eV": 1.55, "density_g_per_cm3": 5.34, "volume_Å3_per_atom": 22.16, "magnetic_order": "none", "formation_energy_with_spin_orbit_eV_per_atom": -2.182, "band_gap_with_spin_orbit_eV": 1.25, "least_direct_gap_with_spin_orbit_eV": 1.26, "dimensions_of_bonding": 3, "is_polar": false, "nearest_neighbours_Å": {"Np–O": 2.03, "Rb–O": 2.78, "Cs–O": 3.0}, "neighbours": {"Cs": "6 O (4 at 3.00 and 2 at 3.05 Å)", "Rb1": "6 O (4 at 2.80 and 2 at 3.64 Å) [2 more O at 4.29 Å]", "Rb2": "6 O (2 at 2.78, 2 at 2.81 and 2 at 3.63 Å) [4 more O at 4.33 to 4.37 Å]", "Np": "6 O (2 at 2.03 and 4 at 2.04 Å) [NpO₆ octahedron]", "O1": "1 Np at 2.03 Å, 3 Rb (2 at 2.78 and 1 at 3.64 Å) and 2 Cs at 3.00 Å", "O2": "1 Np at 2.04 Å, 3 Rb (1 at 2.80, 1 at 2.81 and 1 at 3.63 Å) and 2 Cs at 3.00 and 3.05 Å"}, "shortest_distances_of_other_pairs_Å": {"Rb–Np": 3.84, "Cs–Rb": 3.86, "Rb–Rb": 3.91}, "lowest_mixture_of_other_formulas": [{"formula": "Rb5NpO6", "space_group": "C2/m", "share_of_atoms": 0.6, "formation_energy_eV_per_atom": -2.163, "structure_is_by_analogy": true}, {"formula": "Cs5NpO6", "space_group": "C2/m", "share_of_atoms": 0.4, "formation_energy_eV_per_atom": -2.16, "structure_is_by_analogy": true}], "energy_above_that_mixture_meV_per_atom": 13}, "structure": {"cell": {"a": 7.081, "b": 12.206, "c": 6.617, "beta": 111.56}, "sites": [["Cs", "4g", 0, 0.1672, 0], ["Rb", "2c", 0, 0, 0.5], ["Rb", "4h", 0, 0.3399, 0.5], ["Np", "2b", 0, 0.5, 0], ["O", "4i", 0.3292, 0, 0.188], ["O", "8j", 0.1814, 0.3828, 0.1957]], "relaxed_in": "r²SCAN", "before_relaxation": {"source": "a calculated one from the Alexandria database", "space_group": "C2/m", "cell": {"a": 7.136, "b": 12.374, "c": 6.737, "beta": 111.51}, "sites": [["Cs", "4g", 0, 0.1681, 0], ["Rb", "2c", 0, 0, 0.5], ["Rb", "4h", 0, 0.3449, 0.5], ["Np", "2b", 0, 0.5, 0], ["O", "4i", 0.3275, 0, 0.1852], ["O", "8j", 0.1805, 0.3836, 0.1949]]}}, "notes_on_the_results": {"notes": ["No moments survive from a start with parallel spins.", "The band gap is direct, at the zone-boundary point k = (0.5, 0.5, −0.5). The conduction bands are as low at the zone-boundary point k = (0, 1, 0.5), to within 0.01 eV. Here k is in the reciprocal axes of the conventional cell."]}, "run_times": {"relaxation_and_ground_state": ["The learned potential PET-OMat, first guess at the structure, which DFT may not use (12 atoms): 14 s on 4 vCPUs (AMD EPYC).", "r²SCAN single point, 3 runs (12 atoms): from 9 s (3×3×3 k-mesh) to 47 s (36 k-points, spin-polarised) on 4 vCPUs (Intel Xeon), summing to 79 s.", "r²SCAN single point (12 atoms, 36 k-points, spin-polarised): 17 s on 16 vCPUs (AMD EPYC).", "r²SCAN relaxation (12 atoms, 36 k-points, 6 steps): 58 s on 4 vCPUs (Intel Xeon).", "r²SCAN single point with band energies (12 atoms, 36 k-points, bands at 99 k-points): 13 s on 16 vCPUs (Intel Xeon).", "r²SCAN single point with band energies, 2 runs (12 atoms, 36 k-points): 16 s (bands at 34 k-points) and 26 s (bands at 58 k-points) on 4 vCPUs (Intel Xeon).", "r²SCAN+SOC single point with band energies, 2 runs (12 atoms, 3×3×3 k-mesh): 23 s (bands at 11 k-points) and 5.3 min (with a search for the band edges over many further k-points) on 16 vCPUs (Intel Xeon).", "Together these used 1.9 vCPU-hours."]}}